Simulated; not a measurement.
{"formula": "Sc3Ni2Ge3", "space_group": "Cmcm", "property": "Bader charges", "method": {"name": "r²SCAN, with Bader's analysis of the density", "program": "our DFT code", "known_error": "In our tests on over 100 crystals, our DFT code's and VASP's mean charges of an element differed by 0.01 e in the median, and by about 0.3 e at most, in perchlorates, where our DFT code's match a calculation with all the electrons."}, "notes": ["Sites are numbered by element in the order of the structure's list, and are given only where an element's atoms differ by 0.05 e or more.", "A Bader charge is not an oxidation state: in a salt it's usually smaller, and in an alloy it also counts how the atoms share the space.", "Our own script averages the atoms' charges, and gives any maximum of the density on a bond between two like atoms of a non-metal or metalloid to those atoms.", "Electrons between the atoms, as in an electride, count as an atom's unless the density has a maximum there."], "values": {"mean_charges_e": {"Sc": 1.56, "Ni": -0.77, "Ge": -1.04}, "charges_of_unlike_sites_e": {"Ge1": -1.55, "Ge2": -0.79}, "mean_basin_volumes_Å3": {"Sc": 11.4, "Ni": 16.3, "Ge": 21.5}}, "structure": {"cell": {"a": 4.03, "b": 9.775, "c": 13.322}, "sites": [["Sc", "4c", 0, 0.1416, 0.25], ["Sc", "8f", 0, 0.4157, 0.1102], ["Ni", "8f", 0, 0.294, 0.6005], ["Ge", "4c", 0, 0.8461, 0.25], ["Ge", "8f", 0, 0.121, 0.0393]], "relaxed_in": "r²SCAN", "starting_structure": "a calculated one from the Open Quantum Materials Database"}, "ground_state": {"method": "r²SCAN", "program": "our DFT code", "energy_above_hull_meV_per_atom": 4, "magnetic_order": "none"}, "run_times": {"this_property": ["Our DFT code, r²SCAN single point with Bader charges (16 atoms, 384 k-points): 24 s on 16 vCPUs (AMD EPYC)."]}}